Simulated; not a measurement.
{"formula": "CrAg8", "space_group": "I4/mmm", "property": "optical response and colour of a metal", "method": {"name": "r²SCAN", "program": "dft", "known_error": "In our tests on 21 metals, its reflectance near 633 nm missed the measured one by 4 percentage points in the median, but by 19 to 28 in copper, TiN and AuAl₂, and in an earlier test by 38 in VN."}, "notes": ["The spectrum is that of independent particles, without local fields or spin–orbit coupling. The free electrons' damping isn't calculated, but taken as 0.1 eV. The transitions between bands are smeared by 0.1 eV, and their lifetimes, which would smooth peaks and dips, are left out.", "A reflectance is a flat surface's at normal incidence, and the colour is that of its mirror reflection in daylight. They and ε are means over polarisations. The film is free-standing and has that mean ε, and the sunlight is AM1.5G. The sphere is far smaller than the wavelength, and a value for a range is a mean over photon energy.", "r²SCAN puts the filled d bands of Ag too high, so any transitions from them begin too low, in a true metal by some tenths of an eV. These are the figures of the magnetic order that is given, and can change much with that order. The plasma energy and colour can be far off if the moments are false.", "The lowest plasmon is taken as the first energy at which ε₁ rises through zero with an ε₂ under 2, or under 5 if that zero is sharp.", "The remaining notes are on the crystal's structure and ground state.", "r²SCAN puts the magnetic metals Cr, Fe and Co too low in energy beside many of their compounds, so one that has been made can seem unstable, most of all where that element is among its competing phases.", "r²SCAN can give a metal moments that are too large, or that the real one lacks, and can choose the wrong order."], "structure": {"cell": {"a": 8.701, "c": 4.094}, "sites": [["Cr", "2a", 0, 0, 0], ["Ag", "8h", 0.3341, 0.3341, 0], ["Ag", "8i", 0.3325, 0, 0]], "relaxed_in": "r²SCAN", "starting_structure": "a calculated one from the Alexandria database"}, "values": {"unscreened_plasma_energy_of_free_electrons_eV": 6.18, "least_unscreened_plasma_energy_over_polarisations_eV": 6.1, "polarisation_of_plasmon_and_onset": "none, as they are those of the mean ε", "lowest_plasmon_eV": null, "interband_onset_eV": null, "reflectance_percent": {"450 nm": 74, "550 nm": 77, "633 nm": 83, "650 nm": 84}, "permittivity_at_633_nm": {"ε1": -16, "ε2": 7.1}, "interband_ε2": {"0.5 eV": 120, "0.75 eV": 74, "1 eV": 31, "1.25 eV": 16, "1.5 eV": 11, "2 eV": 6.5, "3 eV": 2.6, "5 eV": 4.6}, "plasmonic_quality_−ε1/ε2_at_633_nm": 2.2, "colour_CIELAB": {"L*": 91, "a*": 1, "b*": 3, "C*": 3}, "sunlight_absorbed_by_an_opaque_piece_percent": 18, "daylight_through_a_10_nm_film_percent": 41, "width_of_hyperbolic_range_eV": 0.0, "absorption_of_a_small_sphere_in_water_um2_per_um3": {"400 to 700 nm": 33, "700 to 1350 nm": 1.9}, "mean_interband_ε2_from_800_to_2500_nm": 45}, "ground_state": {"method": "r²SCAN", "program": "dft", "energy_above_hull_meV_per_atom": 74, "magnetic_order": "ferromagnetic"}, "notes_on_the_results": {"notes": ["The free electrons' plasma energy is 6.18 eV (6.1 across c and 6.3 along c). The mean ε₁ first rises through zero at 3.65 eV, but with an ε₂ of 4.0 that is too damped to count as a plasmon. With such a loss a zero counts only if its width is under a fifth of its energy, and this one's width is more than that energy. The mean ε has no plasmon up to 24 eV. By axis, the lowest plasmons are: 7.59 eV (a zero at 3.68 eV is too damped) across c and none under 8 eV (a zero at 3.62 eV is too damped) along c.", "Up to 8 eV, the mean ε₂ of the transitions between bands has a local peak of 5.0 at 4.0 eV. It is already over 1 at 0.3 eV, the lowest energy that is looked at, so no onset is given.", "Between 0.5 and 5 eV, a small sphere of it in water absorbs with its most prominent peak at 3.17 eV, where its cross-section for each volume is 143 μm² per μm³ and ε is −3.2 + 2.3i. The sphere's plasmon needs ε₁ near −3.5 and a small ε₂.", "From 7.11 eV to 7.59 eV, ε₁ is negative for one polarisation and positive for another, and that is the widest of several such stretches. But to count as hyperbolic it has to be larger in size than ε₂ in both, and no such range is 0.05 eV wide. Within that stretch it comes nearest at 7.36 eV, where ε is −0.12 + 2.2i across c and 0.18 + 2.3i along c."]}, "run_times": {"this_property": ["r²SCAN single point with independent-particle optics (9 atoms, 648 k-points, 139 bands, k·p interpolation between the k-points, spin-polarised): 5.8 min on 4 vCPUs (Intel Xeon)."]}}